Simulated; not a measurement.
{"title": "A matched pair for the selective deposition of HfO₂: HfCl₄, with Hhfac as the inhibitor, on W(110) and on Si₃N₄", "precursor": "HfCl₄ [hafnium tetrachloride]", "inhibitor": "Hhfac [hexafluoroacetylacetone (enol)]", "co-reactant": "H₂O [water]", "series": ["Selective deposition: each precursor, after Hhfac [hexafluoroacetylacetone (enol)], on two surfaces. The first is bare W(110), and the second is amorphous Si₃N₄ with 4.3 NH₂ and 4.3 NH per nm²", "Selective deposition: HfCl₄ [hafnium tetrachloride], after each inhibitor, on two surfaces. The first is bare W(110), and the second is amorphous Si₃N₄ with 4.3 NH₂ and 4.3 NH per nm²"], "method": "Plane-wave PAW DFT, on periodic slabs. Learned potentials quenched any glass and proposed the poses and paths, and r²SCAN+rVV10 refined the lowest, so it gives the structures, bond lengths and charges. The other functionals' energies are single points on those structures, with hybrids only where the slab has a gap. A lower pose or path may exist, and only a few sorts of first reaction were searched. On a layer those were up to three sorts at what is left of the surface, and one attack on the inhibitor.", "known_errors": "Such calculations failed our test of whether they predict a measured selectivity. A kinetic rule, which we fixed beforehand, turned their energies into a call of growth on one surface, on the other, or with no selectivity. It was right for 22 of 50 published cases (44%), where always saying “no selectivity” is right for 25. Of the 25 selective cases it got 6 and had 3 backwards, and it called 9 of the other 25 selective. Where all the functionals agreed it was right for 19 of 38. On 24 further cases it got 11, as does that same guess. This tests the slabs, the energies and that rule together, and says nothing of any one energy's accuracy. The simpler comparisons of rates that are given here weren't tested themselves, and neither they nor the methods' agreement should be read as a forecast of whether or where a film grows. Each surface is one small, ideal patch, which is taken to stay as it is. A rate is that of the most reactive site that was found, however scarce, so a face with few such sites can seem as reactive as one with many. Steps, grain boundaries, dirt, later reactions, the precursor's decomposition in the gas and the growth of nuclei are left out, so a ratio of first steps' rates isn't a film's selectivity. This method's transition states missed our check against measurements: r²SCAN+rVV10 put 18 of 19, mostly of small molecules on silicon and metals, lower against the gas than experiments do, and was off by 0.38 eV on average (76% of their mean size, or 3.7 decades in a rate at 250 °C), and rev-vdW-DF2 by 0.30 eV (59%). A second check judged r²SCAN+rVV10's mean errors by pass marks that we fixed beforehand. Its measurements are mostly of small molecules, and its desorptions mostly of weakly bound ones, near 200 K. The 55 free-energy barriers to desorption from metals were 22% off, mostly too high, which passes, but is no better than guessing one value for all (rev-vdW-DF2 was 30% off, mostly too low, and misses). Without Au and Ag r²SCAN+rVV10's error is 32%, which would miss. The 31 on bare oxides and graphite were 18% off, which passes (rev-vdW-DF2 was 29% off, and misses). The 20 prefactors of desorption were 1.5 decades off, mostly too high, which only just passes, but is no better than guessing one value for all. The 16 free-energy barriers to a first reaction on metals were 26% off, mostly too low, which misses (rev-vdW-DF2 was 26% off, mostly too low, and misses). The 14 free-energy barriers to a layer's decomposition on metals were 51% off, mostly too high, which misses, and is no better than guessing one value for all (rev-vdW-DF2 was 50% off, and misses). The worst was four times too high, in a perfect layer that left its fragments no free site, and 3 more layers gave no value. The 10 chances that a precursor reacts at a collision were 4.2 decades off, too high in 8, which misses, and is no better than guessing one value for all (rev-vdW-DF2 was 4.0 decades off, too high in 8, and misses). About half of those references are our estimates from the dose that saturates a face, whereas the calculation is for its best site. The 12 chances that H₂ or CH₄ reacts at a collision with a metal were 1.6 decades off, too high in 12, which passes (rev-vdW-DF2 was 1.0 decades off, too high in 10, and passes). The 43 full layers' densities were 27% off, which misses. On metals the outcome was right for 42 of 43 molecules that react on heating, and 18 of 27 that leave whole, which misses. Another 5 of its slowest cases hadn't ended. No rate was checked for a precursor of Mo, Ru or Hf, on a native oxide, or for any precursor on a layer. The Si₃N₄ slab isn't in its lowest form. The values here count from the slab as it was prepared, unless they say otherwise.", "definitions": "Energies are electronic ones, in eV, with no zero-point term. A binding energy, a top and a reaction energy count from the surface and the molecule apart, and are negative where they lie lower. A reaction's top is its highest saddle, or what stands in for one, and its products may lie higher still. Its barrier is that top above the whole molecule's bound state, as it's given. No barrier was searched between that state and the gas or a path's start, so the desorption barrier is taken as the binding's size. A reaction's values are those of the site where its path was followed, and its product may lie lower at another. A table of the fastest reaction's rates takes each method's own fastest at each temperature. But on a layer each reaction's way in from the gas was followed too, and gives the top where it's the harder step. A layer's loss counts from the intact layer, with any co-reactant apart. It's that of one of the better-held molecules, so a weaker one may go sooner, and the last ones later. A method that has no value for it is given r²SCAN+rVV10's in the fates. Those and the uptakes are a freshly dosed layer's, before any co-reactant. A star marks what is bound to the surface, and ·H a molecule or ligand that has taken up a hydrogen.", "rates": {"about": "Rates are by transition-state theory, from each named method's energies on r²SCAN+rVV10's structures, with a value for each temperature. The spread is the range of the methods' logarithms. rev-vdW-DF2 and optB88-vdW are close kin, so their agreement shows little. Gases are ideal, with their translation, rigid rotation, symmetry number and spin. Calculated vibrations are r²SCAN+rVV10's harmonic ones, of the whole molecule and of the surface's light atoms that it engages. A small imaginary one counts as real, and any under 50 cm⁻¹ is raised to that. Vibrations from the clean face are r²SCAN+rVV10's harmonic ones for the same sort of state without the inhibitor, so they leave out any entropy that crowding takes. Estimated vibrations come from a rule of ours, which turns a gas's rigid motions into soft vibrations and is fitted to calculated ones, so their prefactors are only typical ones. On 919 calculated states, most of them outside that fit, it misses the free energy's thermal part by 12% on average (about 13-fold in a rate at 280 °C), and by far more with bulky ligands, so it's shifted to match a like calculated state where there is one. Every site is taken to cover 0.2 nm², to match the calculated one, to ignore its neighbours and to trap each molecule that strikes it while it's empty. Desorption follows from that by detailed balance. “At once” marks a constant over kT/h, about 10¹³ s⁻¹, where this theory fails and no spread is given. A reaction's rate is how fast an unreacted site is converted for good, if that were its only reaction. A product can fall back until its by-product leaves, or until a further step uses it up, which is assumed to take a second. Only the time that a site spends unreacted is counted, so a rate can exceed that step's. A reaction with no barrier, whose product lies below the bound molecule, is taken straight from the gas, with no wait as that molecule, so its rate is an upper limit. A layer's group that leaves as a molecule counts as lost only once it's in the gas. An H atom that splits off an arriving molecule on a metal is assumed not to return. The rate includes the wait for a molecule, so it can't exceed the collisions, and methods that all reach that limit may still differ on the barrier. Tunnelling, other conformers and a weakly bound molecule's free gliding are left out, so the spread isn't the whole error. These are single steps on an ideal face, and not rates of growth.", "celsius": [150, 250, 350], "pressures_Pa": {"precursor": 10, "inhibitor": 100, "co-reactant": 100}}, "surfaces": {"W(110)": {"is": "bare W(110)", "work_function_eV": {"r²SCAN+rVV10": 4.99}}, "Si₃N₄": {"is": "amorphous Si₃N₄ with 4.3 NH₂ and 4.3 NH per nm²", "note": "This is one patch of 1.2 nm² of one glass, whose sites differ from each other and from other patches'. Its top has tetrahedra that share an edge, which may be unusually reactive.", "slab's_band_edges_from_the_vacuum_eV": {"r²SCAN+rVV10": {"highest_filled": -4.53, "lowest_empty": -0.76}, "HSE06-D3(BJ)": {"highest_filled": -5.15, "lowest_empty": -0.75}}}}, "precursor_on_the_clean_surfaces": {"W(110)": {"cell": "1.13 nm², 64 atoms before the gas, 3×3 k-points and 510 eV", "whole_molecule": {"held_by": "4 bonds between its Hf and the face's W and 3 bonds between its Cl and the face's W", "shortest_distances_Å": {"its Hf to the face's W": 2.76, "its Cl to the face's W": 2.51}, "its_most_stretched_bond": "Hf–Cl, by 10%", "bader_charge_of_the_bound_molecule_e": -0.65, "binding_energy_eV": {"r²SCAN+rVV10": -3.09, "rev-vdW-DF2": -2.74, "optB88-vdW": -2.7, "spread": "0.39 eV (13%)"}, "vibrations": "calculated", "desorption": {"log10_prefactor_per_second_at_250_C": 17.4, "log10_rate_constant_per_second": {"r²SCAN+rVV10": [-18.1, -11.3, -6.7], "rev-vdW-DF2": [-14.0, -8.0, -3.9], "optB88-vdW": [-13.5, -7.6, -3.6], "spread": [4.6, 3.7, 3.1]}}}, "fastest_reaction_by_r²SCAN+rVV10_at_250_C": {"equation": "HfCl₄ → HfCl₃* + Cl*", "doubts": ["Some of these results are doubtful; see the notes after them."], "sort": "scission of its Hf–Cl bond", "lengths_at_its_top_Å": {"Hf–Cl, parting": 3.27}, "bader_charge_of_the_gas's_atoms_at_its_end_e": -1.16, "barrier_eV": {"r²SCAN+rVV10": 0.07, "rev-vdW-DF2": 0.12, "optB88-vdW": 0.26, "spread": "0.19 eV"}, "top_eV": {"r²SCAN+rVV10": -3.02, "rev-vdW-DF2": -2.62, "optB88-vdW": -2.44, "spread": "0.58 eV (19%)"}, "reaction_energy_eV": {"rev-vdW-DF2": -2.66, "optB88-vdW": -2.48}, "vibrations": "calculated", "log10_prefactor_per_second_at_250_C": 12.2, "notes_on_the_results": {"doubts": ["By r²SCAN+rVV10 at 250 °C its product mostly falls back, so its rate rests on the assumed further step, and would be higher if that is quicker, as when its parts move apart on the metal or one of them desorbs."]}}, "log10_rate_of_the_fastest_reaction_per_site_per_second": {"r²SCAN+rVV10": [-0.8, -0.7, -0.6], "rev-vdW-DF2": [-1.3, -1.1, -1.0], "optB88-vdW": [-3.1, -2.6, -2.2], "spread": [2.3, 1.9, 1.6]}}, "Si₃N₄": {"cell": "1.16 nm², 105 atoms before the gas, 1×1 k-points and 510 eV", "whole_molecule": {"held_by": "2 bonds between its Hf and the face's N and 1 hydrogen bond between its Cl and the face's H", "shortest_distances_Å": {"its Hf to the face's N": 2.32, "its Cl to the face's H": 2.37}, "its_most_stretched_bond": "Hf–Cl, by 7%", "bader_charge_of_the_bound_molecule_e": -0.2, "binding_energy_eV": {"r²SCAN+rVV10": -2.08, "rev-vdW-DF2": -1.84, "optB88-vdW": -2.03, "HSE06-D3(BJ)": -2.35, "ωB97M-V": -2.29, "spread": "0.51 eV (25%)"}, "vibrations": "calculated", "desorption": {"log10_prefactor_per_second_at_250_C": 17.7, "log10_rate_constant_per_second": {"r²SCAN+rVV10": [-5.6, -1.1, 1.9], "rev-vdW-DF2": [-2.8, 1.1, 3.8], "optB88-vdW": [-5.0, -0.7, 2.3], "HSE06-D3(BJ)": [-8.9, -3.8, -0.3], "ωB97M-V": [-8.2, -3.2, 0.1], "spread": [6.1, 4.9, 4.1]}}}, "fastest_reaction_by_r²SCAN+rVV10_at_250_C": {"equation": "N–H* + HfCl₄ → N–HfCl₃* + HCl", "sort": "exchange of its Cl with the face's N–H", "lengths_at_its_top_Å": {"N–H, parting": 1.52, "Hf–Cl, parting": 4.18, "Hf–N, forming": 2.13}, "barrier_eV": {"r²SCAN+rVV10": 0.79, "rev-vdW-DF2": 0.77, "optB88-vdW": 0.8, "HSE06-D3(BJ)": 0.85, "ωB97M-V": 0.97, "spread": "0.20 eV (25%)"}, "top_eV": {"r²SCAN+rVV10": -1.29, "rev-vdW-DF2": -1.07, "optB88-vdW": -1.22, "HSE06-D3(BJ)": -1.5, "ωB97M-V": -1.33, "spread": "0.43 eV (33%)"}, "reaction_energy_with_the_by_product_in_the_gas_eV": {"r²SCAN+rVV10": -0.81, "rev-vdW-DF2": -0.64, "optB88-vdW": -0.76, "HSE06-D3(BJ)": -1.02, "ωB97M-V": -0.99, "spread": "0.38 eV (47%)"}, "desorption_barrier_of_the_by_product_eV": {"r²SCAN+rVV10": 0.48, "rev-vdW-DF2": 0.44, "optB88-vdW": 0.48, "HSE06-D3(BJ)": 0.49, "ωB97M-V": 0.37, "spread": "0.12 eV (25%)"}, "vibrations": "calculated", "log10_prefactor_per_second_at_250_C": 12.0}, "log10_rate_of_the_fastest_reaction_per_site_per_second": {"r²SCAN+rVV10": [2.4, 4.0, 4.1], "rev-vdW-DF2": [3.1, 4.1, 4.1], "optB88-vdW": [2.3, 4.0, 4.1], "HSE06-D3(BJ)": [1.6, 3.9, 4.1], "ωB97M-V": [1.7, 3.7, 4.0], "spread": [1.5, 0.4, 0.1]}}}, "inhibitor_on_the_clean_surfaces": {"W(110)": {"cell": "1.13 nm², 64 atoms before the gas, 3×3 k-points and 570 eV", "whole_molecule": {"held_by": "2 bonds between its O and the face's W, 5 bonds between its C and the face's W and 1 bond between its F and the face's W", "shortest_distances_Å": {"its O to the face's W": 2.0, "its C to the face's W": 2.18, "its F to the face's W": 2.53}, "its_most_stretched_bond": "O–C, by 14%", "bader_charge_of_the_bound_molecule_e": -1.67, "binding_energy_eV": {"r²SCAN+rVV10": -3.76, "rev-vdW-DF2": -3.19, "optB88-vdW": -3.19, "spread": "0.57 eV (15%)"}, "vibrations": "calculated", "desorption": {"log10_prefactor_per_second_at_250_C": 20.1, "log10_rate_constant_per_second": {"r²SCAN+rVV10": [-24.6, -16.0, -10.2], "rev-vdW-DF2": [-17.8, -10.5, -5.6], "optB88-vdW": [-17.8, -10.5, -5.6], "spread": [6.8, 5.5, 4.6]}}}, "fastest_reaction_by_r²SCAN+rVV10_at_250_C": {"equation": "Hhfac → hfac* + H*, by O–H scission", "doubts": ["Some of these results are doubtful; see the notes after them."], "sort": "scission of its O–H bond", "lengths_at_its_top_Å": {"O–H, parting": 1.18}, "bader_charge_of_the_gas's_atoms_at_its_end_e": -2.72, "barrier_eV": {"r²SCAN+rVV10": 0.91, "rev-vdW-DF2": 0.89, "optB88-vdW": 0.94, "spread": "0.05 eV (5%)"}, "top_eV": {"r²SCAN+rVV10": -2.85, "rev-vdW-DF2": -2.3, "optB88-vdW": -2.25, "spread": "0.60 eV (21%)"}, "vibrations": "calculated", "log10_prefactor_per_second_at_250_C": 13.7, "notes_on_the_results": {"doubts": ["Its reaction energy is that of a lower form of the product, to which no way was calculated."]}}, "log10_rate_of_the_fastest_reaction_per_site_per_second": {"r²SCAN+rVV10": [4.5, 5.2, 5.2], "rev-vdW-DF2": [4.6, 5.2, 5.2], "optB88-vdW": [4.2, 5.1, 5.2], "spread": [0.4, 0.1, 0.0]}, "other_reactions": [{"equation": "Hhfac → C₅HF₆O₂* + H*, by C–H scission"}]}, "Si₃N₄": {"cell": "1.16 nm², 105 atoms before the gas, 1×1 k-points and 570 eV", "whole_molecule": {"held_by": "1 hydrogen bond between its O and the face's H", "shortest_distances_Å": {"its O to the face's H": 2.14}, "bader_charge_of_the_bound_molecule_e": -0.13, "binding_energy_eV": {"r²SCAN+rVV10": -0.87, "rev-vdW-DF2": -0.73, "optB88-vdW": -0.96, "HSE06-D3(BJ)": -0.75, "ωB97M-V": -0.87, "spread": "0.23 eV (26%)"}, "vibrations": "calculated", "desorption": {"log10_prefactor_per_second_at_250_C": 18.1, "log10_rate_constant_per_second": {"r²SCAN+rVV10": [9.0, 10.8, 11.9], "rev-vdW-DF2": [10.7, 12.1, 13.1], "optB88-vdW": [7.9, 9.8, 11.2], "HSE06-D3(BJ)": [10.4, 11.9, 12.8], "ωB97M-V": [9.0, 10.7, 11.9], "spread": [2.8, 2.3, 1.9]}}}, "fastest_reaction_by_r²SCAN+rVV10_at_250_C": {"equation": "Hhfac → C₅HO₂F₆* + H*", "doubts": ["Some of these results are doubtful; see the notes after them."], "sort": "a reaction in which its O–H bond parts", "bader_charge_of_the_gas's_atoms_at_its_end_e": -0.44, "vibrations": "calculated", "notes_on_the_results": {"doubts": ["No barrier was found on the path to its product. By r²SCAN+rVV10 at 250 °C its product mostly falls back, so its rate rests on the assumed further step, and would be higher if that is quicker."]}}, "log10_rate_of_the_fastest_reaction_per_site_per_second": {"r²SCAN+rVV10": [3.1, 0.0, -0.5], "rev-vdW-DF2": [1.1, -1.5, -1.3], "optB88-vdW": [4.6, 1.3, 0.4], "HSE06-D3(BJ)": [1.9, -0.9, -1.4], "ωB97M-V": [3.5, 0.4, -0.1], "spread": [3.5, 2.8, 1.8]}, "other_reactions": [{"equation": "Hhfac → hfac* + H*, by O–H scission, opening one of the face's Si–N bonds", "notes_on_the_results": {"doubts": ["At 250 °C its product mostly falls back."]}}, {"equation": "NH₂* + Hhfac → hfac* + NH₃", "doubts": ["Some of these results are doubtful; see the notes after them."], "r²SCAN+rVV10": {"top_eV": -0.09, "reaction_energy_with_the_by_product_in_the_gas_eV": -0.66}, "notes_on_the_results": {"doubts": ["Another proposed path, which might be lower, came to nothing in DFT.", "A path with a saddle 0.13 eV lower was passed over, for its poorer product or its other stages."]}}]}}, "inhibitor_layers": {"W(110)": {"form": "a layer of C₅HO₂F₆ from Hhfac, held by C–W, O–W and F–W bonds (Hhfac → C₅HO₂F₆* + ½ H₂)", "molecules_in_the_cell": 3, "molecules_per_nm2": 2.0, "height_Å": 4.3, "bonds_to_the_face": {"O–W": {"for_each_molecule": 4.0, "mean_Å": 2.13}, "C–W": {"for_each_molecule": 4.0, "mean_Å": 2.33}, "F–W": {"for_each_molecule": 1.0, "mean_Å": 2.45}}, "share_of_the_face_hidden_from_above": 0.83, "widest_opening_from_above_Å": 2.6, "widest_opening_with_one_missing_Å": 5.0, "energy_of_adding_the_first_eV": {"r²SCAN+rVV10": -4.16, "rev-vdW-DF2": -3.62, "optB88-vdW": -3.68, "spread": "0.54 eV (13%)"}, "loss_by_H₂O": {"equation": "C₅HF₆O₂* + H₂O → Hhfac + OH*", "top_eV": {"r²SCAN+rVV10": -0.49, "rev-vdW-DF2": -0.4, "optB88-vdW": -0.39, "spread": "0.10 eV (20%)"}, "note": "In r²SCAN+rVV10 its top is crossed far faster than this, and the rate is set by the escape of what leaves.", "reaction_energy_with_the_by_product_adsorbed_eV": {"r²SCAN+rVV10": -0.68, "rev-vdW-DF2": -0.55, "optB88-vdW": -0.57, "spread": "0.13 eV (19%)"}, "reaction_energy_with_the_by_product_in_the_gas_eV": {"r²SCAN+rVV10": 3.03, "rev-vdW-DF2": 2.57, "optB88-vdW": 2.67, "spread": "0.46 eV (15%)"}, "vibrations": "calculated", "log10_rate_per_molecule_per_second": {"r²SCAN+rVV10": [-29.3, -20.6, -15.8], "rev-vdW-DF2": [-22.4, -16.0, -12.0], "optB88-vdW": [-23.9, -17.0, -12.8], "spread": [6.9, 4.6, 3.8]}}}, "Si₃N₄": {"form": "a layer of C₅HO₂F₆ from Hhfac, held by O–Si bonds, in place of some of the face's NH₂ (Hhfac + NH₂* → C₅HO₂F₆* + NH₃)", "molecules_in_the_cell": 2, "molecules_per_nm2": 1.7, "height_Å": 3.5, "bonds_to_the_face": {"O–Si": {"for_each_molecule": 1.0, "mean_Å": 1.7}}, "hydrogen_bonds": {"the face's N–H to its O": {"for_each_molecule": 1.5, "mean_Å": 2.23}}, "share_of_the_face_hidden_from_above": 0.69, "widest_opening_from_above_Å": 2.4, "widest_opening_with_one_missing_Å": 6.9, "face's_protons_left_in_the_cell": {"N–H": 11}, "energy_of_adding_the_first_eV": {"r²SCAN+rVV10": -0.68, "rev-vdW-DF2": -0.58, "optB88-vdW": -0.8, "HSE06-D3(BJ)": -0.65, "ωB97M-V": -0.82, "spread": "0.24 eV (35%)"}, "loss_by_heat": {"equation": "C₅HF₆O₂* + H* → Hhfac", "top_eV": {"r²SCAN+rVV10": 3.82, "rev-vdW-DF2": 3.54, "optB88-vdW": 3.62, "HSE06-D3(BJ)": 3.85, "ωB97M-V": 3.95, "spread": "0.41 eV (11%)"}, "reaction_energy_with_the_by_product_in_the_gas_eV": {"r²SCAN+rVV10": 4.19, "rev-vdW-DF2": 3.77, "optB88-vdW": 4.16, "HSE06-D3(BJ)": 4.08, "ωB97M-V": 4.38, "spread": "0.61 eV (15%)"}, "vibrations": "calculated", "log10_rate_per_molecule_per_second": {"r²SCAN+rVV10": [-31.8, -23.1, -17.3], "rev-vdW-DF2": [-28.5, -20.5, -15.1], "optB88-vdW": [-30.1, -21.4, -15.8], "HSE06-D3(BJ)": [-32.1, -23.4, -17.5], "ωB97M-V": [-33.4, -24.4, -18.4], "spread": [4.9, 3.9, 3.3]}}, "loss_by_H₂O": {"equation": "C₅HF₆O₂* + H₂O → Hhfac + OH*", "top_eV": {"r²SCAN+rVV10": 0.75, "rev-vdW-DF2": 0.77, "optB88-vdW": 0.78, "HSE06-D3(BJ)": 0.89, "ωB97M-V": 0.97, "spread": "0.22 eV (29%)"}, "reaction_energy_with_the_by_product_in_the_gas_eV": {"r²SCAN+rVV10": 0.18, "rev-vdW-DF2": 0.11, "optB88-vdW": 0.4, "HSE06-D3(BJ)": 0.17, "ωB97M-V": 0.4, "spread": "0.29 eV (161%)"}, "vibrations": "calculated", "log10_rate_per_molecule_per_second": {"r²SCAN+rVV10": [-8.9, -7.1, -5.8], "rev-vdW-DF2": [-9.1, -7.2, -5.9], "optB88-vdW": [-9.3, -7.3, -6.0], "HSE06-D3(BJ)": [-10.6, -8.4, -6.9], "ωB97M-V": [-11.5, -9.1, -7.5], "spread": [2.6, 2.0, 1.7]}}}}, "precursor_on_a_full_layer": {"W(110)": {"cell": "1.48 nm², with 126 atoms in the slab and its layer, 2×2 k-points and a cutoff of 570 eV", "not_searched": ["No further reaction was searched, since in the learned potential the precursor reacts freely with the face itself."], "whole_molecule": {"held_by": "bonding of its Hf to an inhibitor's F and bonding of its Cl to the face's W", "shortest_distances_Å": {"its Cl to the face's W": 2.66, "its Hf to an inhibitor's F": 2.44}, "height_of_its_Hf_above_the_undisturbed_layer's_highest_heavy_atom_Å": 0.3, "bader_charge_of_the_bound_molecule_e": 0.06, "binding_energy_eV": {"r²SCAN+rVV10": -0.75, "rev-vdW-DF2": -0.48, "optB88-vdW": -0.71, "spread": "0.27 eV (36%)"}, "vibrations": "estimated", "desorption": {"log10_prefactor_per_second_at_250_C": 18.3, "log10_rate_constant_per_second": {"r²SCAN+rVV10": [10.1, 11.7, 12.7], "rev-vdW-DF2": ["at once", "at once", "at once"], "optB88-vdW": [10.5, 12.0, 13.0]}}}, "fastest_reaction_by_r²SCAN+rVV10_at_250_C": {"equation": "HfCl₄ → HfCl₃* + Cl*", "doubts": ["Some of these results are doubtful; see the notes after them."], "sort": "scission of its Hf–Cl bond", "lengths_at_its_top_Å": {"Hf–Cl, parting": 3.32}, "barrier_eV": "Its top lies below the bound state that is given.", "top_eV": {"r²SCAN+rVV10": -1.56, "rev-vdW-DF2": -1.15, "optB88-vdW": -1.14, "spread": "0.42 eV (27%)"}, "reaction_energy_eV": {"r²SCAN+rVV10": -1.69, "rev-vdW-DF2": -1.28, "optB88-vdW": -1.23, "spread": "0.46 eV (27%)"}, "vibrations": "from the clean face and estimated", "notes_on_the_results": {"doubts": ["By r²SCAN+rVV10 at 250 °C its product mostly falls back, so its rate rests on the assumed further step, and would be higher if that is quicker.", "Its saddle wasn't followed down to the reactants and the products."]}}, "log10_rate_of_the_fastest_reaction_per_site_per_second": {"r²SCAN+rVV10": [4.1, 1.6, -0.9], "rev-vdW-DF2": [0.3, -2.4, -4.3], "optB88-vdW": [-0.2, -2.8, -4.6], "spread": [4.3, 4.4, 3.7]}}, "Si₃N₄": {"cell": "1.16 nm², with 127 atoms in the slab and its layer, 1×1 k-points and a cutoff of 570 eV", "whole_molecule": {"held_by": "bonding of its Hf to an inhibitor's O, bonding of its Hf to the face's N and hydrogen bonding of its Cl to the face's H", "shortest_distances_Å": {"its Cl to the face's H": 2.31, "its Hf to the face's N": 2.58, "its Hf to an inhibitor's O": 2.24}, "height_of_its_Hf_above_the_undisturbed_layer's_highest_heavy_atom_Å": -1.6, "bader_charge_of_the_bound_molecule_e": -0.04, "binding_energy_eV": {"r²SCAN+rVV10": -0.9, "rev-vdW-DF2": -0.54, "optB88-vdW": -0.83, "HSE06-D3(BJ)": -0.83, "spread": "0.36 eV (40%)"}, "vibrations": "estimated", "desorption": {"log10_prefactor_per_second_at_250_C": 18.8, "log10_rate_constant_per_second": {"r²SCAN+rVV10": [8.0, 10.1, 11.4], "rev-vdW-DF2": [12.2, "at once", "at once"], "optB88-vdW": [8.8, 10.7, 12.0], "HSE06-D3(BJ)": [8.8, 10.7, 12.0], "spread": [4.2, null, null]}}}, "fastest_reaction_by_r²SCAN+rVV10_at_250_C": {"equation": "N–H* + HfCl₄ → N–HfCl₃* + HCl", "sort": "exchange of its Cl with the face's N–H", "lengths_at_its_top_Å": {"N–H, parting": 1.72, "Hf–Cl, parting": 3.78, "Hf–N, forming": 2.07}, "barrier_eV": {"r²SCAN+rVV10": 1.73, "rev-vdW-DF2": 1.62, "optB88-vdW": 1.66, "HSE06-D3(BJ)": 1.76, "spread": "0.14 eV (8%)"}, "top_eV": {"r²SCAN+rVV10": 0.83, "rev-vdW-DF2": 1.07, "optB88-vdW": 0.83, "HSE06-D3(BJ)": 0.93, "spread": "0.24 eV (29%)"}, "reaction_energy_with_the_by_product_in_the_gas_eV": {"r²SCAN+rVV10": 0.17, "rev-vdW-DF2": 0.38, "optB88-vdW": 0.19, "HSE06-D3(BJ)": 0.16, "spread": "0.22 eV (129%)"}, "desorption_barrier_of_the_by_product_eV": "The products lie under 0.1 eV higher apart than where the path ended, which may be a strained state.", "vibrations": "calculated and from the clean face and estimated", "log10_prefactor_per_second_at_250_C": 13.1}, "log10_rate_of_the_fastest_reaction_per_site_per_second": {"r²SCAN+rVV10": [-11.2, -9.4, -8.1], "rev-vdW-DF2": [-13.7, -11.3, -9.6], "optB88-vdW": [-10.4, -8.6, -7.3], "HSE06-D3(BJ)": [-12.3, -10.3, -8.9], "spread": [3.3, 2.7, 2.3]}, "other_reactions": [{"equation": "[C₅HF₆O₂]* + HfCl₄ → Cl* + [C₅HF₆O₂]HfCl₃, where the inhibitor's group is in square brackets", "r²SCAN+rVV10": {"reaction_energy_with_the_by_product_in_the_gas_eV": -0.05}}]}}, "precursor_on_a_layer_with_one_molecule_missing": {"W(110)": {"cell": "1.48 nm², with 112 atoms in the slab and its layer, 2×2 k-points and a cutoff of 570 eV", "not_searched": ["No further reaction was searched, since in the learned potential the precursor reacts freely with the face itself."], "whole_molecule": {"held_by": "bonding of its Hf to the face's W and bonding of its Cl to the face's W", "shortest_distances_Å": {"its Cl to the face's W": 2.6, "its Hf to the face's W": 2.83}, "height_of_its_Hf_above_the_undisturbed_layer's_highest_heavy_atom_Å": -1.8, "bader_charge_of_the_bound_molecule_e": -0.53, "binding_energy_eV": {"r²SCAN+rVV10": -2.49, "rev-vdW-DF2": -2.04, "optB88-vdW": -2.05, "spread": "0.45 eV (18%)"}, "vibrations": "estimated", "desorption": {"log10_prefactor_per_second_at_250_C": 18.3, "log10_rate_constant_per_second": {"r²SCAN+rVV10": [-10.6, -5.1, -1.3], "rev-vdW-DF2": [-5.2, -0.7, 2.3], "optB88-vdW": [-5.4, -0.8, 2.2], "spread": [5.4, 4.4, 3.6]}}}, "fastest_reaction_by_r²SCAN+rVV10_at_250_C": {"equation": "HfCl₄ → HfCl₃* + Cl*", "doubts": ["Some of these results are doubtful; see the notes after them."], "sort": "scission of its Hf–Cl bond", "lengths_at_its_top_Å": {"Hf–Cl, parting": 3.34}, "barrier_eV": "Its top lies below the bound state that is given.", "top_eV": {"r²SCAN+rVV10": -2.53, "rev-vdW-DF2": -2.12, "optB88-vdW": -2.11, "spread": "0.42 eV (17%)"}, "reaction_energy_eV": {"r²SCAN+rVV10": -2.75, "rev-vdW-DF2": -2.31, "optB88-vdW": -2.27, "spread": "0.48 eV (17%)"}, "vibrations": "from the clean face and estimated", "notes_on_the_results": {"doubts": ["By r²SCAN+rVV10 at 250 °C its product mostly falls back, so its rate rests on the assumed further step, and would be higher if that is quicker, as when its parts move apart on the metal or one of them desorbs."]}}, "log10_rate_of_the_fastest_reaction_per_site_per_second": {"r²SCAN+rVV10": [3.0, 2.5, 2.2], "rev-vdW-DF2": [3.1, 2.6, 2.3], "optB88-vdW": [2.6, 2.2, 2.0], "spread": [0.5, 0.4, 0.3]}, "other_reactions": [{"equation": "HfCl₄ → its products* (Hf–Cl parted)", "doubts": ["Some of these results are doubtful; see the notes after them."], "r²SCAN+rVV10": {"reaction_energy_eV": -2.34}, "notes_on_the_results": {"doubts": ["No barrier was found.", "At 250 °C its product mostly falls back.", "That nothing hinders its way from the gas is the learned potential's finding alone."]}}]}, "Si₃N₄": {"cell": "1.16 nm², with 116 atoms in the slab and its layer, 1×1 k-points and a cutoff of 570 eV", "whole_molecule": {"held_by": "bonding of its Hf to the face's N and hydrogen bonding of its Cl to the face's H", "shortest_distances_Å": {"its Cl to the face's H": 2.58, "its Hf to the face's N": 2.39}, "height_of_its_Hf_above_the_undisturbed_layer's_highest_heavy_atom_Å": -1.9, "bader_charge_of_the_bound_molecule_e": -0.15, "binding_energy_eV": {"r²SCAN+rVV10": -1.86, "rev-vdW-DF2": -1.54, "optB88-vdW": -1.82, "HSE06-D3(BJ)": -2.07, "ωB97M-V": -2.09, "spread": "0.55 eV (30%)"}, "vibrations": "estimated", "desorption": {"log10_prefactor_per_second_at_250_C": 17.5, "log10_rate_constant_per_second": {"r²SCAN+rVV10": [-4.1, 0.0, 2.8], "rev-vdW-DF2": [-0.3, 3.1, 5.4], "optB88-vdW": [-3.6, 0.4, 3.2], "HSE06-D3(BJ)": [-6.6, -2.0, 1.1], "ωB97M-V": [-6.8, -2.1, 1.0], "spread": [6.5, 5.2, 4.4]}}}, "fastest_reaction_by_r²SCAN+rVV10_at_250_C": {"equation": "N–H* + HfCl₄ → N–HfCl₃* + HCl", "doubts": ["Some of these results are doubtful; see the notes after them."], "sort": "exchange of its Cl with the face's N–H", "lengths_at_its_top_Å": {"N–H, parting": 2.71, "Hf–Cl, parting": 4.75, "Hf–N, forming": 2.08}, "barrier_eV": {"r²SCAN+rVV10": 1.38, "rev-vdW-DF2": 1.28, "optB88-vdW": 1.31, "HSE06-D3(BJ)": 1.3, "ωB97M-V": 1.35, "spread": "0.10 eV (7%)"}, "top_eV": {"r²SCAN+rVV10": -0.48, "rev-vdW-DF2": -0.27, "optB88-vdW": -0.51, "HSE06-D3(BJ)": -0.77, "ωB97M-V": -0.74, "spread": "0.50 eV (104%)"}, "reaction_energy_with_the_by_product_in_the_gas_eV": {"r²SCAN+rVV10": -0.18, "rev-vdW-DF2": -0.01, "optB88-vdW": -0.19, "HSE06-D3(BJ)": -0.47, "ωB97M-V": -0.45, "spread": "0.46 eV (256%)"}, "vibrations": "calculated and from the clean face and estimated", "log10_prefactor_per_second_at_250_C": 13.1, "notes_on_the_results": {"doubts": ["Its saddle wasn't followed down to the reactants and the products.", "In the learned potential its products didn't keep the equation's bonds while they lay together on the surface, so only their energy apart is given."]}}, "log10_rate_of_the_fastest_reaction_per_site_per_second": {"r²SCAN+rVV10": [-3.7, -0.3, 1.9], "rev-vdW-DF2": [-2.2, 0.7, 1.4], "optB88-vdW": [-3.1, 0.2, 2.3], "HSE06-D3(BJ)": [-2.8, 0.4, 2.5], "ωB97M-V": [-3.3, 0.0, 2.2], "spread": [1.5, 1.0, 1.1]}}}, "comparison": {"about": "These are calculated steps on ideal slabs, and no forecast of whether or where a film grows, even where the methods agree. A rule that we built on such steps called 22 of 50 published cases of selective deposition rightly (44%), where always saying “no selectivity” gets 25. What follows comes from the same states as the rates above. The precursor's uptake is how often an empty site gains it for at least a second. Where the bound molecule stays that long, every collision is assumed to count, less any that a calculated saddle before that state turns back. Otherwise it's the collisions times the chance of its likeliest reaction that leaves its central atom there. It has a range where a product can fall back or carry that atom off, or where the whole molecule, if it ignored its neighbours, would fill most sites but leaves within a second, as the further step that uses that state up takes a second or no time. Where r²SCAN+rVV10 has a by-product leave within that second, its calculated exit is the further step, and gives no range. By our own criterion the inhibitor stays where a lone molecule takes the layer's form within 100 s at 100 Pa, and then can't return to the gas within a second. A form that loses an H to a metal, or an acidic one to a bare metallic nitride's N or a metal's adsorbed O (whose hop to the metal is assumed), stays instead unless it's over 0.2 eV uphill in free energy, with that H adsorbed or gone as H₂ at 0.1 Pa, and always where we lack the H's energy. The layer is then taken to be complete, unless heat removes one of its molecules, or takes one over the top of a scission on a metal (other than a β hydrogen's), within a second, which may only thin it, and the precursor then has no rate. Nor has it where a form that wouldn't last crosses such a top, or loses one of two fragments other than H, sooner than it returns to the gas. Otherwise, where no form stays the surface is taken to be clean, though a few molecules may still break there, and where only another form does, whose layer wasn't calculated, the precursor has no rate. A layer is full by our own cut-off on what a further molecule gains, and a missing molecule's site is as it was before the inhibitor came. Further bonds, cross-links and reactions of a molecule's leftover ligands are left out, and only a few sorts of loss were searched. A form that has given off a by-product is assumed not to return, though on a hydroxylated oxide it might, by taking a neighbouring OH's proton.", "the_inhibitor's_fate": {"W(110)": {"note": "These leave out its decomposition, which has no calculated rate.", "r²SCAN+rVV10": ["stays unless it decomposes", "stays unless it decomposes", "stays unless it decomposes"], "rev-vdW-DF2": ["stays unless it decomposes", "stays unless it decomposes", "stays unless it decomposes"], "optB88-vdW": ["stays unless it decomposes", "stays unless it decomposes", "stays unless it decomposes"]}, "Si₃N₄": {"r²SCAN+rVV10": ["stays", "stays", "stays"], "rev-vdW-DF2": ["stays", "stays", "stays"], "optB88-vdW": ["stays", "stays", "stays"], "HSE06-D3(BJ)": ["stays", "stays", "stays"], "ωB97M-V": ["stays", "stays", "stays"]}}, "log10_of_the_precursor's_uptake_on_W(110)_over_that_on_Si₃N₄": {"without the inhibitor": {"r²SCAN+rVV10": [0.0, 0.0, 0.0], "rev-vdW-DF2": [0.0, 0.0, 0.0], "optB88-vdW": [0.0, 0.0, 0.0], "spread": [0.0, 0.0, 0.0]}}, "at_250_C": {"the inhibitor": "By r²SCAN+rVV10, on W(110) the inhibitor stays unless it decomposes, and on Si₃N₄ it stays. On W(110) one more molecule would still lower the free energy, by about 1.2 eV, so a real layer is probably denser, and may block better. On W(110) no rate is given for the layer's loss by heat.", "without the inhibitor": "By r²SCAN+rVV10, on W(110) the precursor binds by 3.1 eV and stays, and is assumed to be taken up at every collision, which is an upper limit, as any barrier on its way in is left out. On Si₃N₄ the precursor binds by 2.1 eV and stays, and is assumed to be taken up at every collision, which is an upper limit, as any barrier on its way in is left out. Its calculated uptake is within tenfold on the two by all 3 methods. It's over 1 s⁻¹ on both by all 3 methods."}}}